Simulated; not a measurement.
{"material": "amorphous SiO₂/largely crystalline HfO₂ with an oxide layer of 75% Ga and 25% Al", "family": "dipole layers between amorphous silica and largely crystalline hafnia", "design": {"dopant": "Al", "codopant": "Ga", "share": 75}, "added_cations_1e14_per_cm2": {"Al": 1.81, "Ga": 5.44}, "method": "Learned potentials made this structure. NEP89 quenched the two films, and PET-MAD relaxed them, and then, with every mass set to 25 u, melted the middle of the stack at 5000 K, held it at 3200 K for 4.5 ps, cooled it to 1400 K in 9 ps and then to 100 K, and relaxed it. r²SCAN at 500 eV (PAW, Γ point, dipole correction) then relaxed it for up to 12 steps, towards 0.12 eV/Å. Atoms tagged 0 stayed where the potentials put them, and those tagged 2 moved as one body. The undoped stacks' and crystalline oxides' values were calculated beforehand in the DFT code, with the same PAW files. A threshold shift is the vacuum step of a blank, which is the same stack with a layer of HfO₂, less this stack's.", "check_against_measurements": "This method missed its check: for six elements, differences between mean shifts were 0.32 V off, where 0.25 was allowed and predicting no change gives 0.44. That supports a large change's direction, and not its size. The other quantities are unchecked. Measured with Al alone, in other stacks: +40 mV for each 10¹⁴/cm² (Suarez-Segovia et al., IEEE Electron Device Letters), and +0.12 V for 0.56 nm of its oxide (Zheng et al., IEEE Transactions on Electron Devices, 2022). No measured shift was compared for Ga.", "limits": "There is no silicon channel, gate metal or fixed charge, and the layer was put at the interface by hand. The potentials have no explicit long-range electrostatics. PET-MAD's energies favour large dipoles more than r²SCAN's do, so it probably exaggerates differences between layers. The slab's free faces can set its gap. The melt's height is fixed by an assumed volume for each oxide, which the added thickness mostly repeats.", "note": "This is one small glass. Its step scatters from glass to glass by 0.6 to 1.2 V, depending on the layer, so only the mean of many is a prediction. A state's shares are as the DFT code divides it among the atoms, and another division would give other shares.", "zero_of_the_shifts": "The blank only adds HfO₂ to HfO₂, which should shift nothing, yet its vacuum step lies 0.26 ± 0.05 V from that of the stack with no layer, for an unknown cause. So the zero of these shifts is unsure by about that much, and those from the blank were mostly more negative than the measured ones.", "threshold_shift_of_all_cells_V": {"mean": 0.098, "standard_error": 0.073, "cells": 128, "mean_from_the_stack_with_no_layer": 0.363}, "r2SCAN": {"vacuum_step_hafnia_less_silica_eV": -1.222, "slab_gap_eV": 4.172, "highest_filled_state_shares": {"O": 0.96, "Si": 0.02, "Hf": 0.0, "Ga": 0.02, "Al": 0.01}, "lowest_empty_state_shares": {"O": 0.59, "Si": 0.08, "Hf": 0.09, "Ga": 0.24, "Al": 0.01}, "threshold_shift_V": -0.781, "largest_force_left_eV_per_angstrom": 0.076, "dopants": {"Al": {"effective_coordination_number": 4.14, "oxygen_bond_angstrom": 1.792, "share_of_its_oxygens_on_Si": 0.56, "share_of_its_oxygens_on_Hf": 0.67}, "Ga": {"effective_coordination_number": 3.97, "oxygen_bond_angstrom": 1.856, "share_of_its_oxygens_on_Si": 0.72, "share_of_its_oxygens_on_Hf": 0.33}}, "Si_O_Si_bridges": 39, "oxygens_on_one_Si": 18, "O_O_bonds": 0}, "structure_from_the_learned_potentials": {"cell_angstrom": [10.5, 10.5, 29.0], "elements": "O O Si O Si Si Si O O O O Si O O O O O O O Si O Si O Si O Si Si O O Si O Si O O O O O Si O O Si O Si Si O O Si O O O O Si Si O O O Si O Si O O O O O O O O Si O Si Si O Hf O O Hf O Hf O O Hf O Hf O O O O O Hf Hf O O Hf O O O O Hf O O Hf O O O O O O O Hf Hf O O O O Hf O Hf O Hf Hf O O Hf Hf Hf O O Hf O O Hf O Hf O O O O Hf O Hf O O O O Ga O O O O O O Ga Ga Ga O Ga O O Al Ga O O Al O", "tags": "01110001101101101001010101101101101111000100010111111011000110001001110122111111122221211221121121211211112212212122222112221121222221112211212111111111111111111111", "positions_angstrom": [[1.367, 3.552, 9.119], [1.195, 4.964, 11.25], [6.97, 4.715, 9.579], [4.868, 3.958, 12.753], [2.68, 0.043, 7.324], [1.785, 3.06, 7.622], [7.221, 2.867, 6.007], [6.292, 10.458, 11.271], [7.153, 7.998, 11.138], [1.906, 1.447, 7.555], [8.171, 2.639, 12.618], [1.456, 9.482, 13.455], [5.672, 4.278, 8.71], [3.281, 0.757, 18.015], [5.032, 6.713, 12.613], [3.459, 10.0, 8.67], [2.894, 2.647, 14.112], [0.466, 3.497, 6.697], [2.461, 7.602, 8.649], [5.184, 9.411, 14.92], [6.526, 1.433, 5.606], [1.381, 5.634, 14.792], [8.234, 2.994, 7.36], [7.462, 9.509, 10.657], [9.153, 5.465, 6.63], [5.735, 5.213, 12.357], [8.803, 2.26, 14.093], [6.089, 9.77, 6.84], [9.016, 9.743, 11.092], [4.825, 9.998, 11.788], [8.081, 5.749, 8.948], [10.402, 8.903, 10.892], [10.18, 2.755, 10.885], [5.876, 3.805, 6.22], [1.876, 0.549, 13.582], [10.285, 7.294, 11.224], [6.248, 5.394, 10.862], [1.133, 3.425, 10.705], [10.291, 7.312, 7.943], [7.688, 7.738, 7.418], [4.943, 3.433, 7.531], [1.762, 9.347, 17.044], [8.811, 6.591, 7.75], [9.366, 3.856, 6.477], [3.839, 0.305, 6.176], [4.062, 8.884, 10.818], [5.399, 0.698, 6.572], [2.157, 2.495, 11.541], [7.966, 5.92, 16.301], [9.155, 4.992, 11.769], [2.637, 8.431, 13.631], [0.016, 5.843, 11.95], [8.804, 3.43, 11.387], [5.242, 8.067, 8.63], [7.748, 3.431, 10.166], [10.387, 2.541, 14.017], [3.756, 8.474, 9.201], [8.5, 3.417, 5.088], [6.584, 8.789, 8.007], [3.998, 0.849, 12.105], [0.404, 5.965, 13.526], [1.533, 9.385, 7.027], [3.312, 3.668, 7.32], [7.314, 9.8, 9.056], [5.185, 9.385, 13.285], [0.505, 9.265, 9.42], [5.182, 1.82, 7.763], [3.283, 9.919, 17.005], [4.234, 9.072, 18.01], [2.758, 1.639, 12.769], [1.046, 8.33, 8.206], [0.955, 9.477, 11.931], [8.398, 9.719, 22.378], [4.9, 0.654, 23.905], [9.036, 8.683, 16.268], [0.98, 0.61, 18.074], [1.54, 9.413, 20.109], [4.813, 5.414, 18.556], [8.37, 9.423, 20.306], [4.979, 9.491, 20.253], [9.982, 2.949, 19.748], [10.146, 5.587, 22.096], [1.394, 4.468, 22.382], [3.148, 0.331, 22.093], [3.146, 5.578, 22.087], [9.695, 1.645, 18.158], [10.148, 0.336, 22.085], [3.156, 6.629, 18.213], [1.407, 5.542, 18.526], [6.648, 7.054, 23.478], [1.396, 0.653, 23.906], [1.438, 6.888, 20.045], [7.144, 7.93, 16.404], [1.394, 3.095, 23.856], [4.901, 6.869, 20.051], [10.075, 4.428, 18.299], [4.893, 3.096, 23.86], [8.261, 5.388, 18.34], [3.146, 3.052, 21.9], [6.495, 9.785, 15.713], [6.524, 2.741, 19.808], [8.395, 5.907, 23.912], [7.147, 9.059, 18.134], [6.378, 6.716, 18.034], [10.476, 7.043, 18.013], [1.314, 1.798, 19.683], [10.147, 8.31, 21.899], [6.647, 8.308, 21.895], [6.665, 7.988, 19.772], [10.148, 7.057, 23.484], [4.897, 5.905, 23.901], [4.853, 4.219, 20.228], [10.148, 3.06, 21.898], [1.36, 4.258, 20.217], [3.148, 7.052, 23.475], [3.147, 8.304, 21.891], [10.149, 1.803, 23.48], [6.649, 0.335, 22.088], [6.648, 1.801, 23.483], [3.03, 2.873, 19.809], [8.277, 1.692, 20.164], [8.398, 0.653, 23.906], [1.397, 9.718, 22.377], [3.148, 1.801, 23.484], [10.27, 8.174, 19.754], [3.11, 4.123, 18.253], [8.397, 8.348, 23.852], [3.202, 8.055, 19.741], [4.896, 8.346, 23.849], [8.399, 3.095, 23.854], [4.897, 4.464, 22.381], [6.648, 5.583, 22.09], [8.398, 4.47, 22.384], [0.267, 9.141, 14.508], [4.668, 1.714, 20.028], [8.33, 4.21, 20.201], [1.4, 8.347, 23.85], [4.899, 9.718, 22.377], [5.072, 7.777, 15.261], [8.281, 0.237, 18.728], [1.399, 5.906, 23.907], [1.265, 1.484, 16.397], [6.642, 3.056, 21.903], [7.806, 8.097, 14.182], [7.08, 4.699, 15.181], [3.887, 10.182, 15.534], [6.406, 1.055, 18.478], [1.277, 4.265, 15.604], [5.279, 4.565, 15.674], [6.997, 5.512, 13.399], [6.597, 4.141, 18.309], [4.09, 4.051, 14.417], [3.85, 7.175, 13.957], [6.889, 7.433, 12.817], [1.365, 6.813, 15.856], [8.935, 9.528, 14.578], [10.053, 9.662, 18.396], [2.959, 5.585, 14.202], [1.226, 2.586, 15.096], [0.319, 8.161, 16.45], [8.491, 0.704, 14.36], [8.03, 3.187, 15.171], [4.849, 0.262, 18.97], [8.427, 6.898, 19.696]]}, "structure_after_r2SCAN": {"cell_angstrom": [10.5, 10.5, 29.0], "elements": "O O Si O Si Si Si O O O O Si O O O O O O O Si O Si O Si O Si Si O O Si O Si O O O O O Si O O Si O Si Si O O Si O O O O Si Si O O O Si O Si O O O O O O O O Si O Si Si O Hf O O Hf O Hf O O Hf O Hf O O O O O Hf Hf O O Hf O O O O Hf O O Hf O O O O O O O Hf Hf O O O O Hf O Hf O Hf Hf O O Hf Hf Hf O O Hf O O Hf O Hf O O O O Hf O Hf O O O O Ga O O O O O O Ga Ga Ga O Ga O O Al Ga O O Al O", "tags": "01110001101101101001010101101101101111000100010111111011000110001001110122111111122221211221121121211211112212212122222112221121222221112211212111111111111111111111", "positions_angstrom": [[1.367, 3.552, 9.119], [1.135, 4.992, 11.261], [6.951, 4.742, 9.584], [4.726, 4.022, 12.716], [2.68, 0.043, 7.324], [1.785, 3.06, 7.622], [7.221, 2.867, 6.007], [6.243, 10.465, 11.266], [7.098, 8.007, 11.116], [1.906, 1.447, 7.555], [8.027, 2.72, 12.581], [1.367, 9.514, 13.448], [5.672, 4.278, 8.71], [3.053, 1.024, 17.886], [4.947, 6.751, 12.605], [3.459, 10.0, 8.67], [2.786, 2.68, 14.074], [0.466, 3.497, 6.697], [2.461, 7.602, 8.649], [4.991, 9.54, 14.873], [6.526, 1.433, 5.606], [1.248, 5.711, 14.813], [8.234, 2.994, 7.36], [7.422, 9.517, 10.658], [9.153, 5.465, 6.63], [5.646, 5.246, 12.344], [8.673, 2.378, 14.055], [6.089, 9.77, 6.84], [8.979, 9.745, 11.095], [4.757, 10.032, 11.756], [8.081, 5.749, 8.948], [10.359, 8.899, 10.87], [10.128, 2.794, 10.887], [5.876, 3.805, 6.22], [1.76, 0.59, 13.503], [10.209, 7.294, 11.16], [6.21, 5.411, 10.862], [1.081, 3.46, 10.697], [10.291, 7.312, 7.943], [7.688, 7.738, 7.418], [4.943, 3.433, 7.531], [1.592, 9.49, 17.05], [8.811, 6.591, 7.75], [9.366, 3.856, 6.477], [3.839, 0.305, 6.176], [4.015, 8.89, 10.809], [5.399, 0.698, 6.572], [2.115, 2.531, 11.507], [7.733, 6.134, 16.277], [9.097, 5.023, 11.783], [2.512, 8.464, 13.751], [-0.047, 5.882, 11.945], [8.749, 3.47, 11.378], [5.242, 8.067, 8.63], [7.73, 3.452, 10.132], [10.255, 2.646, 13.913], [3.756, 8.474, 9.201], [8.5, 3.417, 5.088], [6.584, 8.789, 8.007], [3.932, 0.887, 12.067], [0.326, 6.098, 13.517], [1.533, 9.385, 7.027], [3.312, 3.668, 7.32], [7.314, 9.8, 9.056], [5.017, 9.406, 13.249], [0.505, 9.265, 9.42], [5.182, 1.82, 7.763], [3.078, 10.155, 16.928], [4.09, 9.393, 17.944], [2.688, 1.67, 12.734], [1.046, 8.33, 8.206], [0.928, 9.416, 11.916], [8.149, 10.143, 22.304], [4.651, 1.078, 23.831], [8.878, 8.879, 16.208], [0.782, 0.857, 18.074], [1.305, 9.851, 19.996], [4.594, 5.818, 18.524], [8.097, 9.856, 20.234], [4.731, 9.916, 20.183], [9.783, 3.311, 19.664], [9.896, 6.011, 22.022], [1.144, 4.892, 22.308], [2.899, 0.755, 22.019], [2.897, 6.002, 22.013], [9.537, 1.971, 18.105], [9.899, 0.76, 22.011], [2.94, 7.02, 18.162], [1.18, 5.939, 18.42], [6.398, 7.478, 23.404], [1.146, 1.077, 23.832], [1.196, 7.308, 19.944], [6.985, 8.185, 16.366], [1.144, 3.519, 23.782], [4.667, 7.287, 19.994], [9.861, 4.764, 18.225], [4.643, 3.52, 23.786], [8.069, 5.766, 18.357], [2.896, 3.476, 21.826], [6.315, 9.984, 15.597], [6.282, 3.115, 19.738], [8.145, 6.33, 23.838], [6.975, 9.412, 18.037], [6.207, 7.068, 18.024], [10.149, 7.351, 17.983], [1.124, 2.194, 19.579], [9.897, 8.734, 21.825], [6.397, 8.732, 21.821], [6.43, 8.413, 19.704], [9.898, 7.481, 23.41], [4.648, 6.329, 23.827], [4.607, 4.623, 20.172], [9.899, 3.484, 21.824], [1.129, 4.672, 20.14], [2.898, 7.475, 23.401], [2.898, 8.728, 21.817], [9.899, 2.227, 23.406], [6.399, 0.759, 22.014], [6.398, 2.225, 23.409], [2.796, 3.308, 19.75], [8.05, 2.105, 20.057], [8.149, 1.077, 23.832], [1.148, 10.142, 22.303], [2.898, 2.225, 23.41], [10.003, 8.531, 19.695], [2.898, 4.524, 18.17], [8.147, 8.772, 23.777], [2.966, 8.459, 19.666], [4.647, 8.77, 23.775], [8.15, 3.519, 23.779], [4.647, 4.887, 22.307], [6.398, 6.007, 22.016], [8.148, 4.894, 22.309], [0.14, 9.212, 14.476], [4.406, 2.114, 19.901], [8.116, 4.609, 20.136], [1.15, 8.771, 23.776], [4.649, 10.141, 22.303], [4.921, 7.918, 15.284], [8.056, 0.624, 18.634], [1.15, 6.33, 23.833], [1.041, 1.512, 16.278], [6.393, 3.48, 21.828], [7.661, 8.233, 14.129], [6.956, 4.819, 15.206], [3.696, 10.344, 15.449], [6.175, 1.421, 18.407], [1.147, 4.297, 15.521], [5.148, 4.676, 15.594], [6.912, 5.558, 13.381], [6.375, 4.51, 18.271], [3.947, 4.115, 14.383], [3.788, 7.237, 13.951], [6.836, 7.433, 12.79], [1.088, 6.789, 15.999], [8.8, 9.649, 14.501], [9.8, 9.984, 18.327], [2.839, 5.69, 14.264], [1.081, 2.64, 15.007], [0.162, 8.348, 16.377], [8.372, 0.824, 14.316], [7.931, 3.314, 15.147], [4.609, 0.645, 18.867], [8.19, 7.306, 19.71]]}, "run_times": ["melt and quench of 2 cells with the learned potential PET-MAD, 64 runs (164 atoms): 2,758 to 4,999 s each on 4 vCPUs (AMD EPYC, Intel Xeon).", "r²SCAN relaxation, 128 runs (164 atoms): 114 to 558 s each on 16 vCPUs (AMD EPYC, Intel Xeon).", "HSE06 single point, 4 runs (164 atoms): 427 to 525 s each on 16 vCPUs (AMD EPYC)."]}